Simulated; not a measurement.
{"formula": "Rb2CrH5", "space_group": "P4/mmm", "property": "Bader charges", "method": {"name": "r²SCAN, with Bader's analysis of the density", "program": "our DFT code", "known_error": "In our tests on over 100 crystals, our DFT code's and VASP's mean charges of an element differed by 0.01 e in the median, and by about 0.3 e at most, in perchlorates, where our DFT code's match a calculation with all the electrons."}, "notes": ["Sites are numbered by element in the order of the structure's list, and are given only where an element's atoms differ by 0.05 e or more.", "A Bader charge is not an oxidation state: in a salt it's usually smaller, and in an alloy it also counts how the atoms share the space.", "Our own script averages the atoms' charges, and gives any maximum of the density on a bond between two like atoms of a non-metal or metalloid to those atoms.", "The remaining notes are on the crystal's structure and ground state.", "r²SCAN can choose the wrong magnetic order, or give one to a crystal that really has none."], "caution": "The crystal's structure or ground state is in some doubt; see the notes after the results.", "structure": {"cell": {"a": 6.297, "c": 3.646}, "sites": [["Rb", "2e", 0, 0.5, 0.5], ["Cr", "1a", 0, 0, 0], ["H", "1b", 0, 0, 0.5], ["H", "4j", 0.1951, 0.1951, 0]], "relaxed_in": "r²SCAN", "starting_structure": "a calculated one, made by putting other elements into a structure from the Materials Project or the Crystallography Open Database and relaxing it with the learned potential PET-OMat"}, "values": {"mean_charges_e": {"Rb": 0.81, "Cr": 1.28, "H": -0.58}, "charges_of_unlike_sites_e": {"H1": -0.54, "H2": -0.59}, "mean_basin_volumes_Å3": {"Rb": 27.7, "Cr": 11.4, "H": 12.3}}, "ground_state": {"method": "r²SCAN", "program": "our DFT code", "energy_above_hull_meV_per_atom": 12, "magnetic_order": "antiferromagnetic"}, "notes_on_the_results": {"notes": ["The basins leave out 11% of the cell, where the density is under 0.001 electrons per bohr³.", "The remaining notes are on the crystal's structure and ground state.", "Without a U, the gap in r²SCAN of a compound with moments on an open d shell can be several times too narrow."]}, "run_times": {"this_property": ["Our DFT code, r²SCAN single point with Bader charges (16 atoms, 150 k-points, spin-polarised): 30 s on 4 vCPUs (Intel Xeon)."]}}